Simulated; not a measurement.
{"title": "The binding of O–P pairs in Ru", "host": {"structure": "hexagonal close-packed", "space_group": "P6_3/mmc (194)", "sites_in_the_supercell": 96, "its_shortest_side_Å": 10.8}, "method": "Plane-wave PAW DFT in VASP 6.6.1, at 0 K and with no zero-point energy, in one periodic supercell of the ideal crystal. The learned potential PET-MAD proposed starts, and r²SCAN relaxed them. PBEsol and RPBE are single points on those structures, scaled to each one's own volume, and might themselves prefer others. All three share r²SCAN's corrections for a denser k-mesh and for elastic images. Relaxations were at a fixed lattice, at 420 eV on a 3×3×2 shifted mesh. The pairs' began shaken, and any symmetry that they nearly ended with was then made exact. The guests' values are from final single points at 500 eV, on a 4×4×4 shifted mesh, with Gaussian smearing of 0.2 eV extrapolated to none. The denser mesh is 6×6×6 shifted, with r²SCAN's density held, so VASP warns of its stress and forces, which aren't used. The ratios of the host's axes are r²SCAN's in our DFT code, another code. The potential relaxed 42 placings of the pair, and r²SCAN 5 of those: the nearest few, and the potential's lowest. So a lower form, or a bound one further apart, can have been missed. Sites are compared without the correction for images, with a replaced atom going to the bulk. No run with a guest had spin.", "definitions": "A binding energy is the total energy of the two lone guests' cells, less that of the pair's cell and the perfect one, so it's positive where they attract. It's corrected for each cell's elastic energy with its periodic images, by point dipoles in an anisotropic continuum, from r²SCAN's stresses and stiffness in all three methods. Each guest is on the site that r²SCAN found lowest for it alone, of those listed as tried, and may shift in a pair. Only the lowest place of each sort is given, and another, such as a second kind of void, can lie within 0.03 eV. The host lacks only the atoms that the guests replace. No further vacancy, antisite or third guest takes part, and nothing precipitates, though any of those may lie far lower. Spins are collinear, with no spin–orbit coupling. A relaxation volume is that by which the free crystal would swell, and a moment is that in the atom's own sphere. A guest's neighbours are the host's atoms up to 0.35 Å beyond its nearest. A lone guest's offset of under 0.1 Å from its site may only be left from a shaken start.", "lab_check": "Pairs of a substitutional and an interstitial guest missed our mark against measurements. For O with Ti, V and Ta in Nb, r²SCAN binds too weakly by 0.19, 0.14 and 0.24 eV (27, 25 and 80%), so its mean error is 37% of their mean binding, where the mark was 30%. The signs and the order are right. Those measurements (Lauf and Altstetter, Acta Metall. 27, 1979) rest on a model of trapping in alloys of a few per cent. No other host, and no interstitial but O, was checked.", "known_errors": "The cell's size is probably the largest error. Going from 108 to 256 atoms moved r²SCAN's binding energy of the closest pair by 0.004 eV (2%) for Al–Al in Cu and 0.005 (10%) for Cu–Cu in Al, but by 0.08 (48%) for Ti–O in Al, whose greatest fell by 0.06 (60%). So one of under about 0.1 eV may be the cell's, even where the methods agree. Relaxing at the coarser settings can leave 0.02 eV, which is 20% of a weak binding of 0.1 eV. In five cases, denser meshes moved r²SCAN's by up to 0.024 eV (at most 14% of a case's largest), and the other two methods', with the shared correction, by up to 0.04 (at most 42%). In two, a higher cutoff with harder datasets moved them by up to 0.008 eV (5%). Those tests moved a lone guest's relaxation volume by up to 1.3 Å³ (20%). A harder search with the same potential, from another seed, found no lower pair in 6 of 6 cases. All these tests were in Al or Cu, but for one of the self-consistent mesh in Mo. Halving the smearing moves a binding energy by 0.005 eV on average (5% of a weak one), and by up to 0.025. No second code has repeated these values.", "host's_volume_per_atom_Å³": {"r²SCAN": 13.56, "PBEsol": 13.33, "RPBE": 13.97}, "lone_guests_in_r²SCAN": {"O": {"site": "between the sites", "other_sites_tried_eV_above_it": {"off-centre in a vacancy of Ru": 0.26}, "neighbours_Å": "1 Ru at 1.88, 3 Ru at 1.91", "Bader_charge": -0.96, "relaxation_volume_Å³": 11.0, "principal_elastic_dipoles_eV": [19.2, 19.2, 32.4]}, "P": {"site": "in place of Ru", "other_sites_tried_eV_above_it": {"between the sites": 3.02}, "neighbours_Å": "6 Ru at 2.63, 6 Ru at 2.73", "off_its_site_Å": 0.0, "Bader_charge": -0.35, "relaxation_volume_Å³": -1.3, "principal_elastic_dipoles_eV": [-2.8, -2.8, -2.5]}}, "pairs": [{"distance_Å": 1.66, "binding_energy_eV": {"r²SCAN": 1.359, "PBEsol": 1.38, "RPBE": 1.296}, "of_which_the_corrections_eV": {"for_images": -0.036, "to_the_densest_mesh": -0.058}, "r²SCAN": {"shared_neighbours": 0, "change_in_relaxation_volume_Å³": -2.8, "host's_largest_move_Å": 0.11, "O": {"neighbours_Å": "2 Ru at 2.04, 1 Ru at 2.05", "Bader_charge": -1.27}, "P": {"neighbours_Å": "2 Ru at 2.27, 2 Ru at 2.39", "off_its_site_Å": 0.65, "Bader_charge": 0.55}}}, {"distance_Å": 1.67, "binding_energy_eV": {"r²SCAN": 1.391, "PBEsol": 1.402, "RPBE": 1.32}, "of_which_the_corrections_eV": {"for_images": -0.036, "to_the_densest_mesh": -0.045}, "r²SCAN": {"shared_neighbours": 0, "change_in_relaxation_volume_Å³": -2.2, "host's_largest_move_Å": 0.15, "O": {"neighbours_Å": "1 Ru at 1.99, 2 Ru at 2.02", "Bader_charge": -1.25}, "P": {"neighbours_Å": "2 Ru at 2.25, 1 Ru at 2.40, 2 Ru at 2.53", "off_its_site_Å": 0.64, "Bader_charge": 0.55}}}, {"distance_Å": 1.67, "binding_energy_eV": {"r²SCAN": 1.307, "PBEsol": 1.345, "RPBE": 1.233}, "of_which_the_corrections_eV": {"for_images": -0.044, "to_the_densest_mesh": -0.058}, "r²SCAN": {"shared_neighbours": 0, "change_in_relaxation_volume_Å³": -3.4, "host's_largest_move_Å": 0.19, "O": {"neighbours_Å": "2 Ru at 2.10, 2 Ru at 2.19", "Bader_charge": -1.27}, "P": {"neighbours_Å": "1 Ru at 2.22, 2 Ru at 2.40, 2 Ru at 2.44", "off_its_site_Å": 0.62, "Bader_charge": 0.55}}}, {"distance_Å": 2.98, "binding_energy_eV": {"r²SCAN": -0.137, "PBEsol": -0.153, "RPBE": -0.122}, "of_which_the_corrections_eV": {"for_images": 0.0, "to_the_densest_mesh": -0.039}, "r²SCAN": {"shared_neighbours": 3, "change_in_relaxation_volume_Å³": 0.6, "host's_largest_move_Å": 0.4, "O": {"neighbours_Å": "1 Ru at 1.87, 3 Ru at 1.90", "Bader_charge": -0.96}, "P": {"neighbours_Å": "3 Ru at 2.50, 3 Ru at 2.76, 6 Ru at 2.77", "off_its_site_Å": 0.18, "Bader_charge": -0.34}}}, {"distance_Å": 3.31, "binding_energy_eV": {"r²SCAN": 0.075, "PBEsol": 0.024, "RPBE": 0.069}, "of_which_the_corrections_eV": {"for_images": -0.007, "to_the_densest_mesh": -0.017}, "r²SCAN": {"shared_neighbours": 0, "change_in_relaxation_volume_Å³": 0.8, "host's_largest_move_Å": 0.38, "O": {"neighbours_Å": "1 Ru at 1.88, 2 Ru at 1.91, 1 Ru at 1.92", "Bader_charge": -0.96}, "P": {"neighbours_Å": "1 Ru at 2.46, 1 Ru at 2.50, 2 Ru at 2.54, 1 Ru at 2.55, 1 Ru at 2.60, 1 Ru at 2.73, 1 Ru at 2.78", "off_its_site_Å": 0.31, "Bader_charge": -0.33}}}], "greatest_binding_energy_of_these_eV": {"r²SCAN": 1.391, "PBEsol": 1.402, "RPBE": 1.32}, "the_methods'_agreement": {"r²SCAN's_lowest_form_within_0.15_Å_of_the_closest": "attracts in r²SCAN, PBEsol and RPBE", "each_method's_lowest_form": "attracts in r²SCAN, PBEsol and RPBE", "methods_that_prefer_another_form_than_r²SCAN's_by_over_0.02_eV": "none"}, "pairing_constant": {"about": "The number of pairs over the product of the lone guests' numbers, all three counted per host atom, in a dilute solution at equilibrium. It's summed over the listed forms that bind, each by its number of orientations, and has no vibrational or magnetic entropy, so it's good only to an order of magnitude at best. It's less sure where a lone guest rattles on its site, as F does in Cu, whose 24 orientations could as well count as one. The guests may not move fast enough to reach it.", "log10_at_100_°C": {"r²SCAN": 19.4, "PBEsol": 19.6, "RPBE": 18.5}, "log10_at_400_°C": {"r²SCAN": 11.1, "PBEsol": 11.3, "RPBE": 10.6}}, "atoms_near_r²SCAN's_lowest_pair_Å": "O 0.00 0.00 0.00; P -0.32 -0.18 1.63; Ru 1.43 0.82 -1.11; Ru -1.49 0.82 -1.10; Ru -0.04 -1.70 -1.10; Ru -1.48 0.80 3.28; Ru -0.04 -1.68 3.28; Ru 1.29 0.74 3.15; Ru -2.78 -0.03 1.08; Ru -1.41 -2.40 1.08; Ru -1.42 2.38 1.08; Ru 1.35 -2.42 1.08; Ru 2.73 -0.04 1.07; Ru 1.33 2.39 1.07; Ru -0.04 -0.02 -3.20; Ru -2.77 -1.60 3.22; Ru -0.04 3.11 -1.06; Ru 2.67 -1.59 -1.06; Ru -2.76 -1.59 -1.06", "run_times": ["a reference's energy against its size, by r²SCAN in VASP (2 atoms): 155 s on 32 vCPUs (AMD EPYC).", "a reference's energy against its size, by PBEsol in VASP (2 atoms): 89 s on 32 vCPUs (AMD EPYC).", "a reference's energy against its size, by RPBE in VASP (2 atoms): 108 s on 32 vCPUs (AMD EPYC).", "a relaxation by r²SCAN at the quick settings, in VASP, 14 runs (96 to 97 atoms): 1,445 to 11,841 s each on 32 vCPUs (AMD EPYC, Intel Xeon).", "the strained host, for its stiffness, by r²SCAN in VASP, 6 runs (2 atoms): 556 to 1,048 s each on 32 vCPUs (AMD EPYC).", "tests of the perfect cell for a distortion and a moment, by r²SCAN in VASP (96 atoms): 9,716 s on 32 vCPUs (AMD EPYC).", "a single point by r²SCAN at the final settings, and on a denser mesh with its density held, in VASP, 10 runs (96 to 97 atoms): 3,997 to 30,449 s each on 32 vCPUs (AMD EPYC, Intel Xeon).", "a search with the learned potential PET-MAD, 8 runs: 31 to 195 s each on 8 vCPUs (AMD EPYC, Intel Xeon).", "a single point by PBEsol at the final settings, in VASP, 8 runs (96 to 97 atoms): 695 to 5,398 s each on 32 vCPUs (AMD EPYC, Intel Xeon).", "a single point by RPBE at the final settings, in VASP, 8 runs (96 to 97 atoms): 623 to 4,208 s each on 32 vCPUs (AMD EPYC, Intel Xeon)."]}